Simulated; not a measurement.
{"formula": "Y5RhPd2", "space_group": "Pbam", "property": "electric field gradients and quadrupole couplings", "method": {"name": "r²SCAN", "program": "our DFT code", "known_error": "In our tests on 74 crystals, 83 quadrupole couplings of various elements lay typically 10% from the measured ones, and within 25% four times in five, though small ones can be far off."}, "notes": ["The gradients are for atoms at rest. Vzz is the tensor's principal value of largest size. A coupling is the size of eQVzz/h, for the isotope's tabulated quadrupole moment Q (Stone, IAEA, INDC(NDS)-0833, 2021). A site's number counts its element's sites in the structure's order.", "The gradient at Pd is what is left of large parts that cancel. In our repeats of gradients over 0.3 × 10²¹ V/m² that passed our other checks, our DFT code's and VASP's sizes differed by over a quarter at 3 of 36 sites of Pd and 12 of 55 of Pt."], "caution": "Some of these results are doubtful; see the notes after them.", "values": {"sites": {"Y1": {"Vzz_1e21_V_per_m2": 7.42, "asymmetry": 0.17}, "Y2": {"Vzz_1e21_V_per_m2": 2.84, "asymmetry": 0.9}, "Y3": {"Vzz_1e21_V_per_m2": 3.47, "asymmetry": 0.98}, "Rh": {"Vzz_1e21_V_per_m2": -11.0, "asymmetry": 0.15}, "Pd": {"Vzz_1e21_V_per_m2": -2.62, "asymmetry": 0.07, "Vzz_axis": "at 78° to its shortest bond (to Y)", "isotope": "105Pd", "quadrupole_coupling_size_MHz": 41.8, "highest_NQR_line_MHz": 12.5}}}, "structure": {"cell": {"a": 7.865, "b": 11.943, "c": 4.244}, "sites": [["Y", "2a", 0, 0, 0], ["Y", "4g", 0.1611, 0.2996, 0], ["Y", "4h", 0.1776, 0.5885, 0.5], ["Rh", "2c", 0, 0.5, 0], ["Pd", "4h", 0.0466, 0.8289, 0.5]], "relaxed_in": "r²SCAN", "starting_structure": "a calculated one from the Alexandria database"}, "ground_state": {"method": "r²SCAN", "program": "our DFT code", "energy_above_hull_meV_per_atom": 35, "magnetic_order": "none"}, "notes_on_the_results": {"notes": ["Among the atoms of Pd, Vzz lies along 2 different directions.", "By Löwdin's projections, Pd's d orbitals hold 9.33 electrons, and dxy + dx²−y² − (dxz + dyz)/2 − dz² is −0.02, with z along the axis of Vzz. These counts move charge from anions to cations, so they compare only between sites with like neighbours, and to about 0.03 electron. A positive imbalance makes Vzz more positive, but uneven p orbitals, which aren't counted, often outweigh it.", "At Y1, Y2, Y3 and Rh, a coarser mesh of k-points may change the gradient by up to a quarter, or by 0.04 × 10²¹ V/m² where it is small.", "Where the asymmetry is near 1, Vzz's sign and axis say little."]}, "run_times": {"this_property": ["Our DFT code, r²SCAN single point with electric field gradients, 2 runs (16 atoms): 8 s (240 k-points) and 17 s (480 k-points) on 16 vCPUs (AMD EPYC).", "Our DFT code, r²SCAN single point (16 atoms, 240 k-points): 15 s on 16 vCPUs (AMD EPYC).", "Together these used 11 vCPU-minutes."]}}